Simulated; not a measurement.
{"material": "amorphous TiO₂ on Ge₇Sn", "family": "amorphous insulators on silicon, germanium and other cubic channels", "design": {"channel": "Ge7Sn", "host": "Ti", "guest": null, "share": 0.3, "nitrogen": 0}, "what": "one periodic stack of amorphous TiO₂ and Ge₇Sn(001), with two interfaces", "formula": "Sn12Ti44Ge76O104", "method": "A stack is periodic, with two abrupt interfaces on Ge₇Sn(001), and has no native oxide, interlayer, hydrogen or fixed charge. The insulator has just enough extra anions to take the electrons of the faces' cut bonds. The channel is an unstrained, ordered cell of eight atoms, and not a random alloy. The insulator was melted and quenched between the faces by the learned potential PET-MAD, with every mass set to 25 u, under restraints that keep the channel whole, its back bonds free of anions, the anions apart and the film unpolarised. Then r²SCAN relaxed it for up to about eight steps at one k-point, with the channel's inner planes held, and lined up the two sides by the potentials at their atoms. The insulator's edges are medians over 6 cells of the glass alone, which PET-MAD quenched and r²SCAN relaxed. They are from PBE0 with 1/ε∞ of exact exchange, in one snapshot of PET-MAD's zero-point and 300 K vibrations. The channel's edges are HSE06's at r²SCAN's lattice, with the valence edge raised as spin–orbit coupling raises r²SCAN's. The code is our DFT code, but for the channel's lattice and spin–orbit shift and the glass's ε∞, which are VASP's.", "check_against_measurements": {"summary": "This method failed its check, against internal photoemission from one group on 12 channels and photoemission from seven groups on silicon. Between channels, a change in the insulator's conduction edge over the channel's valence edge was 0.68 eV off (root mean square), where 0.5 was allowed and predicting no change gives 0.70. A change of insulator was 0.69 eV off for electrons, against 0.64, and 0.87 for holes, against 0.92. Without silica, both were about twice as far off as predicting no change. Against internal photoemission, the conduction edges of insulators other than silica lay 0.5 eV too low on silicon, on average, and 0.5 eV too high on germanium. Barriers for holes were 0.7 eV too high on average, and Al₂O₃'s and HfO₂'s on silicon 0.9 to 2.3 eV too high. Nine of the alloy channels weren't compared, SiGe among them. The channel's gap, which the barrier for electrons subtracts, is unchecked, as are the density, the permittivity and the bonds.", "properties": {}}, "caveats": ["The potential feels no long-range field, and it sets where the ions near the interface end up, and so the interface's dipole. Melting eight pairs again in r²SCAN moved their mean barriers by up to 0.7 eV, and the standard errors leave that out.", "A stack has a gap if r²SCAN gives it over 0.3 eV at its one k-point. The others are averaged in, and the mean is unsound if they are the majority.", "By our own rule, a cell is partly crystallised if its cations' strongest Bragg peak is over half a perfect crystal's. Glassy ones have 0.15 to 0.4 of it, and some lie between.", "The hybrid's gaps of these glasses can miss those of real films by about 2 eV either way. Silica's is 9.9 eV against a measured 8.9 (Afanas'ev and Stesmans, 2000)."], "caution": "Some of these results are doubtful; see the notes after them.", "this_stack": {"electron_barrier_ev": 1.641, "hole_barrier_ev": 3.0, "r2scan_gap_at_one_k_point_ev": 0.607}, "mean_of_all_stacks": {"electron_barrier_ev": 1.301, "hole_barrier_ev": 3.34, "percent_with_a_gap": 90.0}, "partly_crystallised": false, "strongest_bragg_peak_of_the_cations": 0.21, "mean_atom_of_the_channel_faces": {"bonds_to_insulator_anions": 2.062, "bonds_to_insulator_cations": 0.0, "bonds_along_the_face": 0.0, "share_with_under_four_bonds": 0.0}, "largest_force_left_ev_angstrom": 0.068, "quench_ps": 13.8, "structure_from_learned_potential": {"lattice_angstrom": [[11.592, 0.0, 0.0], [0.0, 11.592, 0.0], [0.0, 0.0, 31.952]], "sites_fractional": [["Ge", 0.0199, 0.0256, 0.4544], ["Ge", 0.2183, 0.231, 0.4534], ["Ge", 0.0078, 0.4732, 0.4557], ["Ge", 0.263, 0.7887, 0.4627], ["Ge", 0.4878, 0.9816, 0.452], ["Ge", 0.7713, 0.3021, 0.4555], ["Ge", 0.4975, 0.5235, 0.4527], ["Ge", 0.7128, 0.7131, 0.4617], ["Ge", 0.1164, 0.3617, 0.4042], ["Sn", 0.3787, 0.1335, 0.4088], ["Ge", 0.1264, 0.8831, 0.4117], ["Sn", 0.3535, 0.6383, 0.4082], ["Ge", 0.6231, 0.3925, 0.4096], ["Sn", 0.8634, 0.1316, 0.411], ["Ge", 0.6258, 0.8646, 0.4118], ["Sn", 0.8803, 0.6266, 0.4154], ["Ge", 0.9946, 0.2455, 0.3602], ["Ge", 0.2485, 0.9993, 0.3634], ["Ge", 0.0063, 0.7563, 0.366], ["Ge", 0.2404, 0.4917, 0.3628], ["Ge", 0.5108, 0.2609, 0.3635], ["Ge", 0.7426, 0.9917, 0.365], ["Ge", 0.5014, 0.7535, 0.363], ["Ge", 0.7524, 0.5043, 0.3635], ["Ge", 0.125, 0.125, 0.3189], ["Ge", 0.375, 0.375, 0.3189], ["Ge", 0.125, 0.625, 0.3189], ["Ge", 0.375, 0.875, 0.3189], ["Ge", 0.625, 0.125, 0.3189], ["Ge", 0.875, 0.375, 0.3189], ["Ge", 0.625, 0.625, 0.3189], ["Ge", 0.875, 0.875, 0.3189], ["Ge", 0.0041, 0.9959, 0.2751], ["Ge", 0.2459, 0.2541, 0.2751], ["Ge", 0.0041, 0.4959, 0.2751], ["Ge", 0.2459, 0.7541, 0.2751], ["Ge", 0.5041, 0.9959, 0.2751], ["Ge", 0.7459, 0.2541, 0.2751], ["Ge", 0.5041, 0.4959, 0.2751], ["Ge", 0.7459, 0.7541, 0.2751], ["Ge", 0.125, 0.375, 0.2282], ["Sn", 0.375, 0.125, 0.2282], ["Ge", 0.125, 0.875, 0.2282], ["Sn", 0.375, 0.625, 0.2282], ["Ge", 0.625, 0.375, 0.2282], ["Sn", 0.875, 0.125, 0.2282], ["Ge", 0.625, 0.875, 0.2282], ["Sn", 0.875, 0.625, 0.2282], ["Ge", 0.0041, 0.2541, 0.1814], ["Ge", 0.2459, 0.9959, 0.1814], ["Ge", 0.0041, 0.7541, 0.1814], ["Ge", 0.2459, 0.4959, 0.1814], ["Ge", 0.5041, 0.2541, 0.1814], ["Ge", 0.7459, 0.9959, 0.1814], ["Ge", 0.5041, 0.7541, 0.1814], ["Ge", 0.7459, 0.4959, 0.1814], ["Ge", 0.125, 0.125, 0.1376], ["Ge", 0.375, 0.375, 0.1376], ["Ge", 0.125, 0.625, 0.1376], ["Ge", 0.375, 0.875, 0.1376], ["Ge", 0.625, 0.125, 0.1376], ["Ge", 0.875, 0.375, 0.1376], ["Ge", 0.625, 0.625, 0.1376], ["Ge", 0.875, 0.875, 0.1376], ["Ge", 0.0113, 0.9912, 0.0922], ["Ge", 0.2418, 0.2572, 0.0913], ["Ge", 0.9942, 0.5069, 0.0941], ["Ge", 0.249, 0.7528, 0.0928], ["Ge", 0.5006, 0.0002, 0.0934], ["Ge", 0.7522, 0.2498, 0.0961], ["Ge", 0.5084, 0.4924, 0.0917], ["Ge", 0.7473, 0.7564, 0.0927], ["Ge", 0.1201, 0.3931, 0.0493], ["Sn", 0.3719, 0.1243, 0.0436], ["Ge", 0.1448, 0.8845, 0.0443], ["Sn", 0.3854, 0.6298, 0.0451], ["Ge", 0.6343, 0.3625, 0.0492], ["Sn", 0.8931, 0.1395, 0.0479], ["Ge", 0.6363, 0.8915, 0.0487], ["Sn", 0.8751, 0.6366, 0.0421], ["Ge", 0.9856, 0.3016, 0.999], ["Ge", 0.3031, 0.98, 0.9825], ["Ge", 0.037, 0.7434, 0.997], ["Ge", 0.2266, 0.5241, 0.0023], ["Ge", 0.5341, 0.2294, 0.9985], ["Ge", 0.7427, 0.0343, 0.0033], ["Ge", 0.5097, 0.7806, 0.0027], ["Ge", 0.7585, 0.4758, 0.0021], ["Ti", 0.4146, 0.2886, 0.7551], ["O", 0.8457, 0.0685, 0.8885], ["O", 0.5652, 0.7309, 0.9541], ["Ti", 0.6229, 0.4165, 0.8286], ["Ti", 0.2744, 0.3887, 0.616], ["Ti", 0.6215, 0.7935, 0.7606], ["O", 0.2676, 0.4363, 0.9601], ["Ti", 0.8301, 0.3205, 0.7554], ["Ti", 0.6268, 0.5812, 0.9169], ["O", 0.3891, 0.7025, 0.585], ["O", 0.7422, 0.7968, 0.7251], ["Ti", 0.6215, 0.1937, 0.6904], ["O", 0.6431, 0.2918, 0.6471], ["O", 0.69, 0.0636, 0.8287], ["Ti", 0.7044, 0.9225, 0.8567], ["O", 0.3626, 0.9419, 0.5604], ["Ti", 0.7106, 0.7931, 0.5605], ["O", 0.3403, 0.7231, 0.9092], ["Ti", 0.3303, 0.1004, 0.8887], ["O", 0.0787, 0.2074, 0.8017], ["O", 0.3569, 0.7109, 0.6677], ["O", 0.9357, 0.9353, 0.6715], ["Ti", 0.9806, 0.3809, 0.9093], ["Ti", 0.5177, 0.3862, 0.6524], ["O", 0.1278, 0.1213, 0.4733], ["Ti", 0.881, 0.0144, 0.5494], ["Ti", 0.9145, 0.9505, 0.917], ["O", 0.1092, 0.0553, 0.7467], ["O", 0.2237, 0.7631, 0.515], ["O", 0.5732, 0.0315, 0.5978], ["O", 0.1996, 0.888, 0.9568], ["Ti", 0.0154, 0.3051, 0.6203], ["O", 0.4184, 0.3301, 0.6142], ["O", 0.4955, 0.3078, 0.703], ["O", 0.935, 0.1984, 0.7306], ["Ti", 0.8938, 0.827, 0.7188], ["O", 0.514, 0.1342, 0.7613], ["O", 0.5267, 0.9033, 0.743], ["Ti", 0.8962, 0.8278, 0.626], ["Ti", 0.9598, 0.0869, 0.7778], ["O", 0.9468, 0.1808, 0.6464], ["O", 0.192, 0.1123, 0.8639], ["O", 0.5413, 0.6987, 0.8796], ["O", 0.6397, 0.1283, 0.9784], ["O", 0.1983, 0.827, 0.6148], ["O", 0.1692, 0.2772, 0.6224], ["Ti", 0.4787, 0.817, 0.9114], ["O", 0.51, 0.3111, 0.8011], ["O", 0.6052, 0.6104, 0.476], ["Ti", 0.402, 0.61, 0.865], ["O", 0.2485, 0.4715, 0.569], ["O", 0.6339, 0.6642, 0.5941], ["O", 0.7437, 0.9463, 0.5452], ["O", 0.3857, 0.8783, 0.4703], ["Ti", 0.2185, 0.8341, 0.9033], ["O", 0.0609, 0.9132, 0.8873], ["O", 0.8813, 0.9898, 0.7415], ["Ti", 0.4271, 0.0199, 0.7313], ["O", 0.4884, 0.5193, 0.8225], ["Ti", 0.5586, 0.1583, 0.818], ["O", 0.2761, 0.4736, 0.6641], ["O", 0.2678, 0.6274, 0.7469], ["Ti", 0.25, 0.8168, 0.6691], ["O", 0.1384, 0.7175, 0.872], ["O", 0.5372, 0.8317, 0.6475], ["O", 0.7118, 0.2498, 0.7321], ["O", 0.0476, 0.2843, 0.9487], ["O", 0.8639, 0.3082, 0.8864], ["O", 0.5367, 0.6617, 0.7541], ["Ti", 0.2561, 0.4541, 0.5133], ["O", 0.8995, 0.3798, 0.4817], ["O", 0.7868, 0.5439, 0.6558], ["O", 0.2785, 0.2761, 0.7959], ["O", 0.9566, 0.9797, 0.5007], ["O", 0.5351, 0.0442, 0.4991], ["O", 0.997, 0.4441, 0.6475], ["Ti", 0.6159, 0.9647, 0.6449], ["O", 0.2477, 0.3035, 0.5006], ["O", 0.1024, 0.5768, 0.8047], ["O", 0.961, 0.7465, 0.7605], ["O", 0.5216, 0.5406, 0.6495], ["O", 0.6476, 0.5002, 0.9662], ["O", 0.6512, 0.2637, 0.8542], ["Ti", 0.7951, 0.1919, 0.856], ["O", 0.8602, 0.2058, 0.8045], ["O", 0.4534, 0.1066, 0.8516], ["O", 0.8536, 0.6982, 0.5895], ["O", 0.7689, 0.7339, 0.512], ["Ti", 0.3746, 0.384, 0.9235], ["O", 0.1489, 0.8247, 0.7938], ["O", 0.6763, 0.4942, 0.8738], ["O", 0.0796, 0.5717, 0.7151], ["O", 0.4006, 0.4894, 0.4938], ["Ti", 0.4113, 0.5943, 0.7759], ["O", 0.2692, 0.5155, 0.8723], ["O", 0.987, 0.3412, 0.5666], ["O", 0.7707, 0.434, 0.5728], ["O", 0.8775, 0.3995, 0.9758], ["Ti", 0.2024, 0.9273, 0.7505], ["O", 0.3175, 0.1755, 0.7287], ["Ti", 0.1759, 0.2155, 0.7531], ["Ti", 0.84, 0.319, 0.5435], ["Ti", 0.9074, 0.69, 0.903], ["Ti", 0.1848, 0.2584, 0.8429], ["O", 0.5623, 0.8236, 0.5442], ["Ti", 0.8895, 0.0861, 0.6867], ["Ti", 0.9276, 0.5388, 0.684], ["O", 0.7475, 0.8732, 0.623], ["O", 0.3029, 0.9464, 0.6984], ["Ti", 0.2249, 0.4879, 0.7166], ["O", 0.1248, 0.5145, 0.4881], ["O", 0.4309, 0.8896, 0.9716], ["Ti", 0.4846, 0.6883, 0.6298], ["O", 0.475, 0.2997, 0.9547], ["O", 0.6719, 0.8272, 0.8144], ["O", 0.735, 0.075, 0.6733], ["O", 0.1457, 0.8019, 0.7133], ["O", 0.7187, 0.2783, 0.505], ["Ti", 0.2859, 0.8083, 0.5668], ["O", 0.9922, 0.5456, 0.902], ["O", 0.1316, 0.629, 0.9804], ["Ti", 0.7609, 0.5716, 0.6023], ["O", 0.3279, 0.9792, 0.7757], ["O", 0.9762, 0.7798, 0.9469], ["O", 0.846, 0.9772, 0.9677], ["O", 0.958, 0.925, 0.5877], ["O", 0.7396, 0.4117, 0.7932], ["O", 0.3677, 0.4438, 0.7486], ["O", 0.3179, 0.2762, 0.8849], ["O", 0.8518, 0.1661, 0.5595], ["O", 0.3597, 0.6878, 0.8185], ["O", 0.4697, 0.5041, 0.9097], ["O", 0.0905, 0.3753, 0.8669], ["O", 0.928, 0.7234, 0.8466], ["O", 0.9251, 0.7184, 0.6745], ["O", 0.9599, 0.9687, 0.8164], ["O", 0.5843, 0.9243, 0.8913], ["Ti", 0.108, 0.6779, 0.7585], ["Ti", 0.5153, 0.9696, 0.5491], ["O", 0.3235, 0.0946, 0.946], ["Ti", 0.0308, 0.8362, 0.8346], ["O", 0.5202, 0.0652, 0.681], ["O", 0.8175, 0.8505, 0.8931], ["O", 0.8815, 0.4435, 0.726], ["Ti", 0.1239, 0.5606, 0.8597], ["O", 0.1507, 0.3501, 0.7276], ["O", 0.3383, 0.9284, 0.888], ["O", 0.777, 0.642, 0.9228]]}, "structure_after_r2scan": {"lattice_angstrom": [[11.592, 0.0, 0.0], [0.0, 11.592, 0.0], [0.0, 0.0, 31.952]], "sites_fractional": [["Ge", 0.0134, 0.0273, 0.4531], ["Ge", 0.2147, 0.2272, 0.453], ["Ge", 0.0054, 0.4676, 0.4549], ["Ge", 0.2616, 0.7862, 0.4617], ["Ge", 0.4873, 0.9758, 0.4513], ["Ge", 0.7712, 0.2981, 0.4542], ["Ge", 0.4967, 0.5227, 0.4526], ["Ge", 0.714, 0.7098, 0.4594], ["Ge", 0.1162, 0.3592, 0.4042], ["Sn", 0.3784, 0.1309, 0.4102], ["Ge", 0.1235, 0.8834, 0.413], ["Sn", 0.3537, 0.6366, 0.4086], ["Ge", 0.6218, 0.3903, 0.4103], ["Sn", 0.8619, 0.1328, 0.409], ["Ge", 0.6244, 0.8617, 0.4112], ["Sn", 0.8817, 0.6234, 0.4149], ["Ge", 0.9953, 0.2459, 0.359], ["Ge", 0.247, 0.9984, 0.3637], ["Ge", 0.0063, 0.7561, 0.3654], ["Ge", 0.2405, 0.491, 0.3626], ["Ge", 0.5091, 0.2587, 0.3634], ["Ge", 0.7411, 0.9898, 0.3639], ["Ge", 0.4997, 0.7518, 0.3623], ["Ge", 0.7506, 0.5021, 0.3633], ["Ge", 0.125, 0.125, 0.3189], ["Ge", 0.375, 0.375, 0.3189], ["Ge", 0.125, 0.625, 0.3189], ["Ge", 0.375, 0.875, 0.3189], ["Ge", 0.625, 0.125, 0.3189], ["Ge", 0.875, 0.375, 0.3189], ["Ge", 0.625, 0.625, 0.3189], ["Ge", 0.875, 0.875, 0.3189], ["Ge", 0.0041, 0.9959, 0.2751], ["Ge", 0.2459, 0.2541, 0.2751], ["Ge", 0.0041, 0.4959, 0.2751], ["Ge", 0.2459, 0.7541, 0.2751], ["Ge", 0.5041, 0.9959, 0.2751], ["Ge", 0.7459, 0.2541, 0.2751], ["Ge", 0.5041, 0.4959, 0.2751], ["Ge", 0.7459, 0.7541, 0.2751], ["Ge", 0.125, 0.375, 0.2282], ["Sn", 0.375, 0.125, 0.2282], ["Ge", 0.125, 0.875, 0.2282], ["Sn", 0.375, 0.625, 0.2282], ["Ge", 0.625, 0.375, 0.2282], ["Sn", 0.875, 0.125, 0.2282], ["Ge", 0.625, 0.875, 0.2282], ["Sn", 0.875, 0.625, 0.2282], ["Ge", 0.0041, 0.2541, 0.1814], ["Ge", 0.2459, 0.9959, 0.1814], ["Ge", 0.0041, 0.7541, 0.1814], ["Ge", 0.2459, 0.4959, 0.1814], ["Ge", 0.5041, 0.2541, 0.1814], ["Ge", 0.7459, 0.9959, 0.1814], ["Ge", 0.5041, 0.7541, 0.1814], ["Ge", 0.7459, 0.4959, 0.1814], ["Ge", 0.125, 0.125, 0.1376], ["Ge", 0.375, 0.375, 0.1376], ["Ge", 0.125, 0.625, 0.1376], ["Ge", 0.375, 0.875, 0.1376], ["Ge", 0.625, 0.125, 0.1376], ["Ge", 0.875, 0.375, 0.1376], ["Ge", 0.625, 0.625, 0.1376], ["Ge", 0.875, 0.875, 0.1376], ["Ge", 0.0116, 0.991, 0.0921], ["Ge", 0.2459, 0.2523, 0.0914], ["Ge", 0.9956, 0.5045, 0.0939], ["Ge", 0.2486, 0.751, 0.0931], ["Ge", 0.5006, 0.0001, 0.094], ["Ge", 0.7528, 0.2478, 0.0963], ["Ge", 0.508, 0.4901, 0.0924], ["Ge", 0.7482, 0.755, 0.0931], ["Ge", 0.1205, 0.3854, 0.05], ["Sn", 0.3709, 0.1163, 0.0421], ["Ge", 0.1379, 0.8751, 0.0436], ["Sn", 0.3809, 0.6227, 0.0451], ["Ge", 0.6312, 0.3579, 0.0497], ["Sn", 0.8892, 0.1335, 0.047], ["Ge", 0.633, 0.8867, 0.0494], ["Sn", 0.8716, 0.6319, 0.0417], ["Ge", 0.9842, 0.2959, 0.0005], ["Ge", 0.2872, 0.9591, 0.9873], ["Ge", 0.0336, 0.7328, 0.9968], ["Ge", 0.2225, 0.5159, 0.0025], ["Ge", 0.5343, 0.2205, 0.0001], ["Ge", 0.7393, 0.0253, 0.0036], ["Ge", 0.5066, 0.7726, 0.0051], ["Ge", 0.7575, 0.4679, 0.0041], ["Ti", 0.4239, 0.2681, 0.7577], ["O", 0.8814, 0.0739, 0.8922], ["O", 0.56, 0.7186, 0.9567], ["Ti", 0.6308, 0.4, 0.8304], ["Ti", 0.274, 0.373, 0.6134], ["Ti", 0.6255, 0.7725, 0.7572], ["O", 0.2669, 0.4307, 0.9596], ["Ti", 0.8337, 0.304, 0.7552], ["Ti", 0.6278, 0.5688, 0.9171], ["O", 0.3936, 0.6867, 0.5837], ["O", 0.7476, 0.7801, 0.7218], ["Ti", 0.6264, 0.1838, 0.6874], ["O", 0.6325, 0.2824, 0.6442], ["O", 0.6934, 0.0431, 0.8363], ["Ti", 0.6891, 0.8938, 0.8561], ["O", 0.3785, 0.929, 0.56], ["Ti", 0.7092, 0.7767, 0.5588], ["O", 0.3387, 0.7048, 0.9073], ["Ti", 0.3236, 0.0828, 0.8932], ["O", 0.082, 0.1921, 0.8011], ["O", 0.3583, 0.6875, 0.6673], ["O", 0.9374, 0.9157, 0.668], ["Ti", 0.9827, 0.3689, 0.9091], ["Ti", 0.5028, 0.3717, 0.6526], ["O", 0.1217, 0.1201, 0.4735], ["Ti", 0.8671, 0.0046, 0.5484], ["Ti", 0.9156, 0.9408, 0.9178], ["O", 0.1181, 0.0391, 0.7468], ["O", 0.2286, 0.7588, 0.5151], ["O", 0.5746, 0.0185, 0.6003], ["O", 0.1948, 0.8581, 0.9573], ["Ti", 0.0178, 0.2851, 0.6183], ["O", 0.417, 0.3171, 0.6092], ["O", 0.4976, 0.2882, 0.7044], ["O", 0.9344, 0.1796, 0.7302], ["Ti", 0.9002, 0.8069, 0.7162], ["O", 0.5144, 0.113, 0.7684], ["O", 0.535, 0.8868, 0.7412], ["Ti", 0.8948, 0.8095, 0.6236], ["Ti", 0.9652, 0.0713, 0.7767], ["O", 0.9547, 0.1605, 0.6457], ["O", 0.1916, 0.0941, 0.8635], ["O", 0.5415, 0.6828, 0.8818], ["O", 0.6377, 0.1199, 0.9786], ["O", 0.2107, 0.8194, 0.6148], ["O", 0.1712, 0.2585, 0.6184], ["Ti", 0.4703, 0.8006, 0.9148], ["O", 0.5161, 0.2945, 0.8046], ["O", 0.6088, 0.6064, 0.4749], ["Ti", 0.4061, 0.5944, 0.8645], ["O", 0.2434, 0.4654, 0.5694], ["O", 0.6335, 0.6524, 0.5938], ["O", 0.7263, 0.9381, 0.5458], ["O", 0.3864, 0.8719, 0.4688], ["Ti", 0.2124, 0.8165, 0.9037], ["O", 0.0633, 0.8946, 0.8861], ["O", 0.8946, 0.9691, 0.739], ["Ti", 0.4327, 0.0043, 0.7335], ["O", 0.4976, 0.5055, 0.8221], ["Ti", 0.5608, 0.1422, 0.8245], ["O", 0.303, 0.4401, 0.6654], ["O", 0.2737, 0.6064, 0.7467], ["Ti", 0.259, 0.8013, 0.6689], ["O", 0.137, 0.6975, 0.8713], ["O", 0.5331, 0.8168, 0.6467], ["O", 0.7141, 0.2414, 0.7297], ["O", 0.0444, 0.2751, 0.9499], ["O", 0.865, 0.3039, 0.8841], ["O", 0.5393, 0.6421, 0.7499], ["Ti", 0.2536, 0.4513, 0.513], ["O", 0.897, 0.3743, 0.4805], ["O", 0.7927, 0.5262, 0.6568], ["O", 0.2853, 0.2552, 0.7977], ["O", 0.9382, 0.9857, 0.4984], ["O", 0.5384, 0.034, 0.4989], ["O", 0.0038, 0.4241, 0.6461], ["Ti", 0.6161, 0.948, 0.6461], ["O", 0.2479, 0.3013, 0.5], ["O", 0.1037, 0.558, 0.8034], ["O", 0.9655, 0.7228, 0.7575], ["O", 0.53, 0.522, 0.6475], ["O", 0.6503, 0.491, 0.9664], ["O", 0.659, 0.2478, 0.8566], ["Ti", 0.8053, 0.1762, 0.8575], ["O", 0.8605, 0.184, 0.8041], ["O", 0.4562, 0.0968, 0.8596], ["O", 0.8514, 0.6763, 0.5886], ["O", 0.7739, 0.7319, 0.5096], ["Ti", 0.3729, 0.3711, 0.9243], ["O", 0.1501, 0.8042, 0.7929], ["O", 0.6821, 0.4804, 0.8749], ["O", 0.0911, 0.5515, 0.7124], ["O", 0.3977, 0.4889, 0.4935], ["Ti", 0.4188, 0.5758, 0.7757], ["O", 0.2727, 0.4986, 0.8701], ["O", 0.9836, 0.322, 0.5651], ["O", 0.7672, 0.4203, 0.573], ["O", 0.8755, 0.392, 0.9779], ["Ti", 0.2085, 0.9078, 0.7508], ["O", 0.3265, 0.1552, 0.7306], ["Ti", 0.1839, 0.1972, 0.7544], ["Ti", 0.8342, 0.3034, 0.5441], ["Ti", 0.91, 0.6762, 0.9022], ["Ti", 0.1884, 0.2411, 0.8441], ["O", 0.563, 0.8042, 0.5411], ["Ti", 0.8933, 0.0666, 0.6856], ["Ti", 0.9357, 0.5195, 0.6831], ["O", 0.7458, 0.8539, 0.6223], ["O", 0.3124, 0.9281, 0.6999], ["Ti", 0.2366, 0.4666, 0.7162], ["O", 0.1213, 0.509, 0.4882], ["O", 0.4197, 0.8744, 0.9739], ["Ti", 0.4861, 0.6716, 0.6286], ["O", 0.4706, 0.2851, 0.9555], ["O", 0.6658, 0.8018, 0.8117], ["O", 0.7399, 0.0614, 0.672], ["O", 0.1528, 0.7847, 0.7126], ["O", 0.7228, 0.2612, 0.5036], ["Ti", 0.2962, 0.8006, 0.566], ["O", 0.9922, 0.5321, 0.9011], ["O", 0.1234, 0.6155, 0.9799], ["Ti", 0.7572, 0.555, 0.6039], ["O", 0.3338, 0.9559, 0.7773], ["O", 0.9722, 0.7694, 0.9462], ["O", 0.8374, 0.9633, 0.967], ["O", 0.9466, 0.9045, 0.5826], ["O", 0.7462, 0.3934, 0.7941], ["O", 0.3743, 0.424, 0.7507], ["O", 0.3103, 0.2597, 0.8876], ["O", 0.8395, 0.1525, 0.5639], ["O", 0.3655, 0.6713, 0.8173], ["O", 0.4721, 0.4852, 0.9083], ["O", 0.0924, 0.3601, 0.8669], ["O", 0.9251, 0.7118, 0.8462], ["O", 0.9329, 0.6994, 0.672], ["O", 0.9634, 0.9537, 0.8151], ["O", 0.5715, 0.9045, 0.8915], ["Ti", 0.1131, 0.657, 0.7571], ["Ti", 0.5337, 0.9562, 0.5482], ["O", 0.2954, 0.0731, 0.9491], ["Ti", 0.0312, 0.8216, 0.8337], ["O", 0.5262, 0.0531, 0.6836], ["O", 0.8149, 0.8527, 0.8899], ["O", 0.891, 0.4254, 0.726], ["Ti", 0.1265, 0.5425, 0.8587], ["O", 0.1603, 0.3313, 0.7278], ["O", 0.3332, 0.9133, 0.8908], ["O", 0.7744, 0.6393, 0.9208]]}, "definitions": "The barrier for holes is the channel's valence edge less the insulator's, and that for electrons is the insulator's conduction edge less the channel's. By our own rule, the glass's valence edge passes over one filled level for every 20 anions, which in oxides usually puts it 0.2 to 0.7 eV under the highest, and with nitrogen can put it further. Its conduction edge passes over up to as many empty levels that are spread over fewer than ten atoms.", "notes_on_the_results": {"caveats": ["The channel has next to no gap in this calculation, and any that the real one has would lower the barrier for electrons."]}, "run_times": ["r²SCAN and HSE06 on the channel's crystal in our DFT code (8 atoms): 55 s on 16 vCPUs (Intel Xeon).", "melt, quench and vibrations of the glass with PET-MAD, 6 runs (105 atoms): 1,273 to 3,228 s each on 4 vCPUs (AMD EPYC, Intel Xeon).", "r²SCAN relaxation of the glass in our DFT code, 6 runs (105 atoms): 143 to 1,404 s each on 16 vCPUs (AMD EPYC, Intel Xeon).", "levels of the glass in our DFT code, once with HSE06 and twice with dielectric-dependent PBE0, 6 runs (105 atoms): 282 to 732 s each on 16 vCPUs (AMD EPYC).", "melt and quench of the insulator on the channel with PET-MAD, 10 runs (236 atoms): 845 to 1,771 s each on 16 vCPUs (AMD EPYC, Intel Xeon).", "r²SCAN relaxation of the stack in our DFT code, 10 runs (236 atoms): 274 to 532 s each on 16 vCPUs (AMD EPYC, Intel Xeon)."]}